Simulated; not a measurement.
{"material": "amorphous Si₈₀Ti₂₀ oxide", "family": "silicate glasses and oxynitrides", "design": {"base": "Si", "second": "Ti", "second_percent": 20, "third": null, "third_percent": 0, "fourth": null, "fourth_percent": 0, "nitrogen": 0}, "nominal_atomic_percent": {"O": 66.67, "Si": 26.67, "Ti": 6.67}, "method": "The learned potential PET-MAD-S 1.6 cooled 6 melts of about 102 atoms (starting temperature 4100 to 4500 K) at 90 to 99 K/ps, with its pressure corrected to DFT's, to 45% of their starting temperature, and then to 300 K in a few ps. r²SCAN+rVV10 then relaxed each glass's atoms and volume at 0 K. Springs kept the hot anions from pairing. So fast a quench leaves more disorder than a real glass has, and the composition may really crystallise or unmix. VASP then calculated the cells in r²SCAN+rVV10 at one k-point, without spin. A cell counts as relaxed if no force is over 0.15 eV/Å. A learned potential proposes how the ions follow a strain or a field, and directions in which it slides are pinned. That can leave one cell's modulus a fifth too high. The moduli are Voigt's averages, an upper bound. Neighbours are counted within 1.32 times the cation's usual distance to its three nearest anions, and their means are over the cations. The mean bond length averages each kind of bond's median. The formation energy is from the elements' crystals and molecules, whose runs had their own cutoff and k-meshes, with no correction. The electrons' responses are plain r²SCAN's. The spectrum is of independent electrons on a finer mesh, with the empty bands raised by HSE06's shift. Tauc's line is fitted where α is 30,000 to 200,000 per cm, and no gap is given where it ends well below the cells' lowest transitions. The index is at 633 nm, from ε∞ in a finite field, with that spectrum's dispersion.", "check_against_measurements": {"summary": "Against measurements on dense films and bulk glasses of oxides and oxynitrides, this method's mean error, and its root-mean-square error in a change, were: density 1% low and 5% (45 cases); Young's modulus 18% low and 21% (29 cases); index 1% high and 3% (34 cases); dielectric constant κ 3% low and 37% (76 cases); Tauc gap 13% low and 23% (31 cases, and 1 with no value). Over amorphous materials of all sorts, they were 1% high and 2% for 50 bond lengths, and 1% high and 13% for 53 coordination numbers. No formation energy or thermal conductivity was compared.", "properties": {"density": {"bar": "met", "least_change_taken_as_resolved": "12%"}, "Young's modulus": {"bar": "missed, with an error in a change of 21% (23% among films), against a bar of 11% and 64% for predicting no change", "least_change_taken_as_resolved": "26%"}, "refractive index": {"bar": "missed, with an error in a change of 4.1% among films, against a bar of 3.5% and 19% for predicting no change", "least_change_taken_as_resolved": "7%"}, "dielectric constant κ": {"bar": "missed, with an error in a change of 37% (45% among films), against a bar of 15% and 90% for predicting no change", "least_change_taken_as_resolved": "57%"}, "Tauc gap": {"bar": "missed, with an error in a change of 23%, against a bar of 9% and 39% for predicting no change", "least_change_taken_as_resolved": "26%"}, "mean bond length": {"bar": "missed, with an error in a change of 2.7% among films, against a bar of 2% and 22% for predicting no change", "least_change_taken_as_resolved": "4%"}, "mean coordination number": {"bar": "missed, with an error in a change of 13% (15% among films), against a bar of 10% and 69% for predicting no change", "least_change_taken_as_resolved": "17%"}}}, "density_g_per_cm3": {"mean": 2.435, "standard_error": 0.057, "cells": 6}, "youngs_modulus_gpa": {"mean": 63.562, "standard_error": 5.293, "cells": 6}, "refractive_index": {"mean": 1.593, "standard_error": 0.026, "cells": 4}, "static_dielectric_constant": {"mean": 5.179, "standard_error": 0.322, "cells": 4}, "tauc_gap_ev": {"mean": 4.888, "standard_error": 0.182, "cells": 4}, "mean_coordination": {"mean": 4.074, "standard_error": 0.034, "cells": 6}, "mean_bond_length_angstrom": {"mean": 1.665, "standard_error": 0.003, "cells": 6}, "formation_energy_ev_per_atom": {"mean": -3.019, "standard_error": 0.006, "cells": 6}, "reuss_lower_bound_on_youngs_modulus_gpa": 50.976, "neighbours": {"O": {"Si": {"number": 1.596, "median_distance_angstrom": 1.62}, "Ti": {"number": 0.441, "median_distance_angstrom": 1.828}}, "Si": {"O": {"number": 4.0, "median_distance_angstrom": 1.62}}, "Ti": {"O": {"number": 4.366, "median_distance_angstrom": 1.828}}}, "spectrum": {"note": "Near and below the gap it includes the defect states that so fast a quench leaves.", "photon_energy_ev": [3.9, 4.4, 4.9, 5.4, 5.9, 6.4, 6.9, 7.4, 7.9], "epsilon_2": [0.0, 0.0, 0.015, 0.233, 0.737, 1.242, 1.23, 1.214, 1.184]}, "notes_on_the_results": {"remarks": ["HSE06's highest filled and lowest empty levels at Γ, which may be a defect's, lie 4.69, 5.10, 5.02, 5.49 eV apart in the cells. It puts the six levels on each side of the gap 1.32 eV further apart, on average, than r²SCAN does.", "Tauc's line is fitted to the cells' mean r²SCAN spectrum of independent electrons, raised by that much, where α is 30,000 to 200,000 cm⁻¹. α first reaches 10,000 cm⁻¹ at 5.10 eV and 100,000 cm⁻¹ at 5.85 eV.", "The cells' own indices are 1.651, 1.620, 1.551, 1.548, and those cells' mean density is 2.435 g/cm³."]}, "run_times": ["melt and quench on the learned potential PET-MAD-S 1.6 (with VASP's single points, to correct its pressure), 6 runs (99 to 102 atoms): 5,680 to 7,002 s each on 4 vCPUs (AMD EPYC, Intel Xeon).", "r²SCAN+rVV10 relaxation in VASP, 6 runs (99 to 102 atoms): 260 to 1,578 s each on 16 vCPUs (AMD EPYC, Intel Xeon).", "r²SCAN response to a field in VASP, 4 runs (99 to 102 atoms): 835 to 1,835 s each on 16 vCPUs (AMD EPYC, Intel Xeon).", "r²SCAN+rVV10 force constants in VASP, 4 runs (99 to 102 atoms): 599 to 1,009 s each on 16 vCPUs (AMD EPYC).", "r²SCAN+rVV10 elastic constants in VASP, 6 runs (99 to 102 atoms): 783 to 1,537 s each on 16 vCPUs (AMD EPYC, Intel Xeon).", "HSE06 levels in VASP, 4 runs (99 to 102 atoms): 143 to 212 s each on 16 vCPUs (AMD EPYC).", "r²SCAN optical spectrum in VASP, 4 runs (99 to 102 atoms): 627 to 891 s each on 16 vCPUs (AMD EPYC).", "r²SCAN response to a field in VASP (again, by damped steps, as the Born charges had missed their sum rule), 2 runs (99 to 102 atoms): 1,043 to 1,167 s each on 16 vCPUs (Intel Xeon)."]}